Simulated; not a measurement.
{"reaction": "[TaO(C₂H₄NO₂)(OH)₂(H₂O)] + C₂H₅NO₂ ⇌ [TaO(C₂H₄NO₂)₂(OH)(H₂O)] + H₂O", "what": "Exchange of hydroxide, oxide or water for C₂H₅NO₂, to give Ta(V) with 2 × glycinate, at a net charge of 0", "ligand": {"name": "glycinate", "as_a_neutral_molecule": "C₂H₅NO₂", "SMILES_without_its_movable_protons,_and_with_its_donors_numbered": "[NH2:1]CC([O-:2])=[O:3]"}, "about": "An equilibrium in water at 25 °C and infinite dilution, of the sort that decides what wet etches, cleans and polishes dissolve and keep in solution. A complex here has one central atom, and is given in its lowest form found, with whatever number of bound waters that has. Ions and ligands are crossed to fill series, so many of these species would really precipitate, polymerise or react further, or form too slowly to be seen, and none of that is considered.", "series": ["Exchange of hydroxide, oxide or water for C₂H₅NO₂, to give M(V) with 2 × glycinate, at a net charge of 0", "Exchange of hydroxide, oxide or water for L, with a charge of 0, to give Ta(V) with 2 × L, at a net charge of 0", "Exchange of hydroxide, oxide or water for C₂H₅NO₂, to give Ta(V) with n × glycinate, at a net charge of 0", "Exchange of hydroxide, oxide or water for C₂H₅NO₂, to give Ta(V) with 2 × glycinate, at a net charge of q"], "method": {"solvent": "There are two models of the water, both inside a continuum. The fuller one gives each solute 12 explicit outer waters, beyond any that are bound to its centre. The other has no outer waters. The continuum has no hydrogen bonds, and hydrates small or highly charged ions too weakly, so without outer waters a reaction that neutralises charge is often too favourable by many powers of ten.", "structures": "The learned potential OrbMol-v2, with a cheap continuum and corrections from DFT, searched the number of bound waters, the donors, the protons' places, the shape and the conformation. The lowest forms were then relaxed in B3LYP-D4 by PySCF, in C-PCM water with SMD's radii, with def2-SVP on H to F, def2-TZVP on heavier atoms (less the main groups' f functions), and diffuse functions on N, chalcogens and halogens. They were ranked by their free energy in ωB97M-V, the main method, less 8 kJ/mol for each bound water, which is our estimate of its gain from outer waters. The lowest was given outer waters, as were any close second and any likely form with one or two more bound waters, which may last only among outer ones. The lowest of those was then taken, by that method and the potential's vibrations, or by DFT's own where those were in doubt. It's used in every method. The model with no outer waters uses the form from which that cluster was begun, which needn't be its own lowest. Except under its clusters, a species is described below as it is with no outer waters.", "outer_waters": "The learned potential searched about 250 arrangements of the outer waters on that form, and B3LYP-D4 relaxed the whole of the likeliest cluster in which the solute keeps its protons and ligands. Its vibrations are from one-sided differences of DFT's forces, less the potential's estimate of their anharmonic error. A solute X has the chemical potential of X(H₂O)₁₂, less that of (H₂O)₁₂ at a twelfth of the liquid's concentration. One minimum so stands for the liquid's many arrangements. Bound waters may come off as it relaxes, which leaves more than 12 outer ones, and those further ones are subtracted at water's own chemical potential. The solute's conformation isn't searched again among the waters, so it may keep an inner hydrogen bond that they would really open. A free ligand, or an ion with only water's ligands, usually has the mean of two or three independent searches. Any CCSD(T) value with outer waters is ωB97M-V's, plus what CCSD(T) changes in the reaction without them, in which each proton is for this counted as H₃O⁺ less H₂O. There is none if a species has another form among the waters.", "free_energies": "All methods share the terms for nuclear motion: a rigid rotor with B3LYP-D4's unscaled harmonic vibrations, from differences of its forces, with Grimme's free-rotor entropy for modes under about 100 cm⁻¹. Small imaginary wavenumbers, which waters' nearly free turns often give, count as real. The terms include the spin's multiplicity and the symmetry number, which for a complex and its clusters is that of its donors on the nearest ideal polyhedron, halved if it's chiral and its ligand isn't. A linear complex has the whole molecule's, if that is larger. Other forms, conformers and orbital degeneracy aren't counted. Solutes are at 1 mol/L, and water is the pure liquid.", "stand_ins": "So it searched again, with a closed-shell element standing in for the centre, for the outer waters of [TaO(C₂H₄NO₂)(OH)₂(H₂O)], and for the outer waters of [TaO(C₂H₄NO₂)₂(OH)(H₂O)]. DFT relaxed both results with the real element, and the second was taken if it was clearly lower or a new form.", "energies": "Final energies are single points by PySCF, in the def2-TZVPD basis with density fitting, in SMD's continuum of water at 25 °C, with SMD18's radii for Br and I and at least 2 Å for each metal. Elements past Kr have def2's scalar-relativistic core potentials, and there is no other relativity, no spin–orbit coupling and no counterpoise correction. The second continuum is C-PCM, with 1.2 times the van der Waals radii (1.32 Å for H, and at least 2.4 Å for metals) and no surface tensions. The values in a vacuum are on the same structures. There most ions with two or more negative charges don't bind their last electrons, which only the basis holds in. CCSD(T) is a composite estimate of its basis limit in a vacuum, with ωB97M-V's solvation energy added: Hartree–Fock in quadruple zeta, MP2's correlation extrapolated from triple and quadruple zeta (both by PySCF), and Psi4's DLPNO-CCSD(T) less its local MP2 in triple zeta, with its normal cut-offs, but for a tight one on pairs and looser ones on triples. The bases are jun-cc-pV(n+d)Z for H, B to F and Al to Cl, cc-pwCVnZ for the d block, and aug-cc-pwCVnZ less its highest diffuse shell for the heavier p block, with core potentials from Cu on. The d block's outer cores and the heavier p block's d shells are correlated, and other cores are frozen. On 14 small reactions of ours, the local approximation was 0.014 eV (0.6% of their mean size) from canonical CCSD(T) on average, and at most 0.04 eV (3%), and bound every complex a little too weakly. The local approximation can err more for a metal's oxo ions than for other species. On seven such reactions it was within 0.04 eV of canonical CCSD(T) for four, and off by 1.0, 2.2 and 2.3 powers of ten for the rest, the last being for HMnO₄'s pKa with no outer waters, which it puts at −2.0 against the canonical −4.3 (about 50% off).", "water": "With outer waters, a water molecule's chemical potential is the step from (H₂O)₁₂ to (H₂O)₁₃, by the means of about 16 searches of each. Without them, it's that of one molecule in the continuum, at 55.34 mol/L.", "properties": "Charges, spins and Wiberg's bond orders are of ωB97M-V's orbitals in SMD, in intrinsic atomic orbitals that are built on the free atoms' Hartree–Fock orbitals. The frontier levels are that calculation's too, where the lowest empty one is often a diffuse state, and the dipole is about the centre of mass.", "tests": "Of 464 species that were searched again with twice the starts, 13 came out over 14 kJ/mol lower with outer waters, which is 2.5 powers of ten in a constant, and 13 as much higher. The largest fall was 25 kJ/mol. Of 925 searches of outer waters on ions that had several, 1 ended over 25 kJ/mol above their middle one, or the lower of two. Such a stray is left out, but wouldn't be noticed in a complex with a ligand, which nearly always has only one. In 189 reactions with no outer waters, ωB97M-V/def2-QZVPPD was 2.9 kJ/mol from the main method on average (4.2% of their free energies' mean size). In 189 reactions with no outer waters, ωB97M-V by Psi4 was 0.9 kJ/mol from the main method on average (1.3% of their free energies' mean size).", "runs": "The runs below include those on rival forms, whose warnings needn't apply to the forms that are used."}, "results": [{"model": "with 12 outer waters", "equation": "[TaO(C₂H₄NO₂)(OH)₂(H₂O)] + C₂H₅NO₂ ⇌ [TaO(C₂H₄NO₂)₂(OH)(H₂O)] + H₂O", "known_error": "We found too few measured constants of this sort to check it. As a rough guide, this is the check of our binding constants. Against 553 binding constants that were measured, or follow from measured constants, ωB97M-V's values with 12 outer waters were 2.5 powers of ten off on average (50% of their mean size), with a mean error of +1.8.", "scatter": "Independent searches of one solute's outer waters scatter by about 6 kJ/mol, which here is a standard deviation of about 1.5 in the value.", "log₁₀ K of exchange": {"ωB97M-V": 0.3, "PBE0-D3(BJ)": -0.4, "r²SCAN-D4": -1.8, "CCSD(T)": 0.3}, "agreement": "The 4 methods differ in sign, and span 2.1. They share the structures and the model of the water, whose errors aren't in that spread."}, {"model": "with no outer waters", "equation": "[TaO(C₂H₄NO₂)(OH)₂(H₂O)] + C₂H₅NO₂ ⇌ [TaO(C₂H₄NO₂)₂(OH)(H₂O)] + H₂O", "known_error": "We found too few measured constants of this sort to check it. As a rough guide, this is the check of our binding constants. Against 553 binding constants that were measured, or follow from measured constants, ωB97M-V's values with no outer waters were 9.3 powers of ten off on average (185% of their mean size), with a mean error of +9.3.", "log₁₀ K of exchange": {"ωB97M-V": 2.4, "PBE0-D3(BJ)": 1.7, "r²SCAN-D4": 1.2, "LC-ωPBE-D3(BJ)": 2.5, "CCSD(T)": 2.4}, "agreement": "The 5 methods agree in sign, and span 1.3, or 54% of ωB97M-V's value. They share the structures and the model of the water, whose errors aren't in that spread.", "in_another_continuum": {"ωB97M-V in C-PCM": 5.2}}], "free_energy's_parts_kJ_per_mol": {"ωB97M-V energy in a vacuum": -209.0, "ωB97M-V SMD solvation": 170.3, "B3LYP-D4 nuclear motion, with spin and symmetry": 24.8, "total with no outer waters": -13.9, "ωB97M-V change to the model with outer waters": 12.1, "total with 12 outer waters": -1.8}, "species": [{"species": "[TaO(C₂H₄NO₂)(OH)₂(H₂O)]", "spin": "singlet", "coordination_number": 6, "shape": "distorted octahedral", "opposite_each_other": ["H₂O and O", "OH and amine N of C₂H₄NO₂", "OH and carboxyl O of C₂H₄NO₂"], "bonds_to_the_centre": [{"donor": "carboxyl O of C₂H₄NO₂", "B3LYP-D4_lengths_Å": [2.087], "ωB97M-V_bond_orders": [0.51]}, {"donor": "amine N of C₂H₄NO₂", "B3LYP-D4_lengths_Å": [2.307], "ωB97M-V_bond_orders": [0.37]}, {"donor": "O", "B3LYP-D4_lengths_Å": [1.765], "ωB97M-V_bond_orders": [1.74]}, {"donor": "OH", "B3LYP-D4_lengths_Å": [1.951, 1.954], "ωB97M-V_bond_orders": [0.86, 0.86]}, {"donor": "H₂O", "B3LYP-D4_lengths_Å": [2.415], "ωB97M-V_bond_orders": [0.2]}], "ωB97M-V_charges_e": {"Ta": 1.88, "C₂H₄NO₂": -0.39, "H₂O": 0.14, "O": -0.78, "OH, on average": -0.42}, "most_positive_proton": {"on": "O", "ωB97M-V_charge_e": 0.435, "B3LYP-D4_bond_length_Å": 0.971}, "ωB97M-V_levels_eV": {"highest filled": -10.494, "lowest empty": 0.691}, "ωB97M-V_dipole_D": 15.15, "ωB97M-V_SMD_solvation_energy_kJ_per_mol": -208.0, "CCSD_T1_diagnostic": 0.0186, "B3LYP-D4_zero_point_energy_kJ_per_mol": 325.0, "symmetry_number": 0.5, "searched": {"relaxations by the learned potential": 704, "constitutions ranked by DFT": 105, "forms that DFT began to relax": 26}, "other_forms": [{"form": "[Ta(C₂H₄NO₂)(OH)₄]", "spin": "singlet", "shape": "octahedral", "donors": {"amine N of C₂H₄NO₂": 1, "carboxyl O of C₂H₄NO₂": 1, "OH": 4}, "free_energy_above_it_with_no_outer_waters_kJ_per_mol": {"ωB97M-V": -7.8, "PBE0-D3(BJ)": -7.6, "r²SCAN-D4": -10.3, "LC-ωPBE-D3(BJ)": -10.8}}, {"form": "[Ta(C₂H₅NO₂)(OH)₅]", "spin": "singlet", "shape": "octahedral", "donors": {"carboxyl O of C₂H₅NO₂": 1, "OH": 5}, "the_ligands'_movable_protons_are_on": {"amine N": 1}, "free_energy_above_it_with_no_outer_waters_kJ_per_mol": {"ωB97M-V": 11.9, "PBE0-D3(BJ)": 12.9, "r²SCAN-D4": 2.1, "LC-ωPBE-D3(BJ)": 12.2}}], "forms_compared_with_outer_waters": {"about": "Each is from its own search, and as DFT left it. Their free energies are by ωB97M-V and the learned potential's vibrations, and are unsure by about 10 kJ/mol. ", "forms": [{"form": "[TaO(C₂H₄NO₂)(OH)₂(H₂O)]", "spin": "singlet", "shape": "octahedral", "donors": {"amine N of C₂H₄NO₂": 1, "carboxyl O of C₂H₄NO₂": 1, "H₂O": 1, "O": 1, "OH": 2}, "free_energy_kJ_per_mol": 0}, {"form": "[Ta(C₂H₄NO₂)(OH)₄]", "spin": "singlet", "shape": "octahedral", "donors": {"amine N of C₂H₄NO₂": 1, "carboxyl O of C₂H₄NO₂": 1, "OH": 4}, "free_energy_kJ_per_mol": 14}, {"form": "[Ta(C₂H₅NO₂)(OH)₅]", "spin": "singlet", "shape": "octahedral", "donors": {"carboxyl O of C₂H₅NO₂": 1, "OH": 5}, "the_ligands'_movable_protons_are_on": {"amine N": 1}, "free_energy_kJ_per_mol": 18}]}, "its_clusters_with_outer_waters": [{"hydrogen_bonds_given_to_the_outer_waters": 4, "hydrogen_bonds_taken_from_them": 5, "ωB97M-V_charge_on_them_e": -0.07, "B3LYP-D4_bonds_to_the_centre_Å": {"carboxyl O of C₂H₄NO₂": [2.089], "amine N of C₂H₄NO₂": [2.313], "O": [1.799], "OH": [1.933, 1.939], "H₂O": [2.303]}, "ωB97M-V_chemical_potential_less_that_with_no_outer_waters_kJ_per_mol": -24.5}]}, {"species": "C₂H₅NO₂", "spin": "singlet", "the_ligands'_movable_protons_are_on": {"amine N": 1}, "most_positive_proton": {"on": "N", "ωB97M-V_charge_e": 0.39, "B3LYP-D4_bond_length_Å": 1.029}, "ωB97M-V_most_negative_donor's_charge_e": -0.76, "ωB97M-V_levels_eV": {"highest filled": -9.966, "lowest empty": 1.012}, "ωB97M-V_dipole_D": 15.44, "ωB97M-V_SMD_solvation_energy_kJ_per_mol": -195.6, "CCSD_T1_diagnostic": 0.016, "B3LYP-D4_zero_point_energy_kJ_per_mol": 213.5, "symmetry_number": 1, "searched": {"relaxations by the learned potential": 264, "constitutions ranked by DFT": 4, "forms that DFT began to relax": 11}, "its_clusters_with_outer_waters": [{"hydrogen_bonds_given_to_the_outer_waters": 3, "hydrogen_bonds_taken_from_them": 3, "ωB97M-V_charge_on_them_e": -0.06, "ωB97M-V_chemical_potential_less_that_with_no_outer_waters_kJ_per_mol": -8.4}, {"hydrogen_bonds_given_to_the_outer_waters": 2, "hydrogen_bonds_taken_from_them": 3, "ωB97M-V_charge_on_them_e": -0.11, "ωB97M-V_chemical_potential_less_that_with_no_outer_waters_kJ_per_mol": -5.4}, {"hydrogen_bonds_given_to_the_outer_waters": 3, "hydrogen_bonds_taken_from_them": 5, "ωB97M-V_charge_on_them_e": -0.12, "ωB97M-V_chemical_potential_less_that_with_no_outer_waters_kJ_per_mol": -6.4}]}, {"species": "[TaO(C₂H₄NO₂)₂(OH)(H₂O)]", "spin": "singlet", "coordination_number": 7, "shape": "distorted pentagonal bipyramidal", "opposite_each_other": ["H₂O and O"], "bonds_to_the_centre": [{"donor": "carboxyl O of C₂H₄NO₂", "B3LYP-D4_lengths_Å": [2.119, 2.137], "ωB97M-V_bond_orders": [0.5, 0.48]}, {"donor": "amine N of C₂H₄NO₂", "B3LYP-D4_lengths_Å": [2.306, 2.307], "ωB97M-V_bond_orders": [0.41, 0.41]}, {"donor": "O", "B3LYP-D4_lengths_Å": [1.761], "ωB97M-V_bond_orders": [1.76]}, {"donor": "OH", "B3LYP-D4_lengths_Å": [2.001], "ωB97M-V_bond_orders": [0.75]}, {"donor": "H₂O", "B3LYP-D4_lengths_Å": [2.359], "ωB97M-V_bond_orders": [0.23]}], "ωB97M-V_charges_e": {"Ta": 1.84, "C₂H₄NO₂, on average": -0.37, "O": -0.76, "OH": -0.48, "H₂O": 0.15}, "most_positive_proton": {"on": "O", "ωB97M-V_charge_e": 0.44, "B3LYP-D4_bond_length_Å": 0.971}, "ωB97M-V_levels_eV": {"highest filled": -10.425, "lowest empty": 0.717}, "ωB97M-V_dipole_D": 8.82, "ωB97M-V_SMD_solvation_energy_kJ_per_mol": -202.5, "CCSD_T1_diagnostic": 0.0179, "B3LYP-D4_zero_point_energy_kJ_per_mol": 479.5, "symmetry_number": 0.5, "searched": {"relaxations by the learned potential": 264, "constitutions ranked by DFT": 32, "forms that DFT began to relax": 9}, "other_forms": [{"form": "[TaO(C₂H₄NO₂)(C₂H₅NO₂)(OH)₂]", "spin": "singlet", "shape": "octahedral", "donors": {"amine N of C₂H₄NO₂": 1, "carboxyl O of C₂H₄NO₂": 1, "carboxyl O of C₂H₅NO₂": 1, "OH": 2, "O": 1}, "the_ligands'_movable_protons_are_on": {"amine N": 1}, "free_energy_above_it_with_no_outer_waters_kJ_per_mol": {"ωB97M-V": 9.3, "PBE0-D3(BJ)": 4.0, "r²SCAN-D4": 3.9, "LC-ωPBE-D3(BJ)": 6.2}}, {"form": "[TaO(C₂H₄NO₂)₂(OH)]", "spin": "singlet", "shape": "octahedral", "donors": {"amine N of C₂H₄NO₂": 2, "carboxyl O of C₂H₄NO₂": 2, "OH": 1, "O": 1}, "free_energy_above_it_with_no_outer_waters_kJ_per_mol": {"ωB97M-V": 13.4, "PBE0-D3(BJ)": 7.6, "r²SCAN-D4": 14.1, "LC-ωPBE-D3(BJ)": 9.2}}], "B3LYP-D4_harmonic_wavenumbers_cm⁻¹": "42 61 70 88 101 124 127 147 165 191 213 237 252 258 269 273 277 299 313 336 342 445 460 519 520 538 545 599 601 627 637 732 734 748 890 934 940 957 960 1074 1080 1115 1128 1159 1165 1311 1317 1328 1333 1376 1379 1424 1426 1566 1579 1579 1684 1692 3078 3080 3142 3142 3477 3479 3546 3547 3748 3806 3828", "B3LYP-D4_atoms_Å": "Ta 0.000 0.000 0.000; N 1.170 0.130 -1.983; C 2.474 0.797 -1.872; C 2.983 0.615 -0.454; O 2.067 0.247 0.394; O 4.152 0.825 -0.142; H 1.288 -0.835 -2.305; H 0.575 0.585 -2.679; H 2.348 1.878 -2.040; H 3.209 0.419 -2.596; N 0.329 0.126 2.279; C -0.909 0.137 3.070; C -1.993 -0.580 2.286; O -3.044 -0.946 2.810; O -1.721 -0.742 1.026; H 0.896 0.955 2.469; H 0.911 -0.674 2.543; H -0.782 -0.324 4.059; H -1.241 1.177 3.216; O -0.463 1.698 -0.068; O -1.098 -0.866 -1.432; O 0.802 -2.193 0.332; H -1.943 -1.202 -1.101; H 1.562 -2.373 0.908; H 0.165 -2.910 0.484", "forms_compared_with_outer_waters": {"about": "Each is from its own search, and as DFT left it. Their free energies are by ωB97M-V and the learned potential's vibrations, and are unsure by about 10 kJ/mol. ", "forms": [{"form": "[TaO(C₂H₄NO₂)₂(OH)(H₂O)]", "spin": "singlet", "shape": "pentagonal bipyramidal", "donors": {"amine N of C₂H₄NO₂": 2, "carboxyl O of C₂H₄NO₂": 2, "O": 1, "OH": 1, "H₂O": 1}, "free_energy_kJ_per_mol": 0}, {"form": "[TaO(C₂H₄NO₂)(C₂H₅NO₂)(OH)₂]", "spin": "singlet", "shape": "octahedral", "donors": {"amine N of C₂H₄NO₂": 1, "carboxyl O of C₂H₄NO₂": 1, "carboxyl O of C₂H₅NO₂": 1, "OH": 2, "O": 1}, "the_ligands'_movable_protons_are_on": {"amine N": 1}, "free_energy_kJ_per_mol": 13}]}, "its_clusters_with_outer_waters": [{"hydrogen_bonds_given_to_the_outer_waters": 5, "hydrogen_bonds_taken_from_them": 7, "ωB97M-V_charge_on_them_e": -0.1, "B3LYP-D4_bonds_to_the_centre_Å": {"carboxyl O of C₂H₄NO₂": [2.116, 2.124], "amine N of C₂H₄NO₂": [2.288, 2.301], "O": [1.768], "OH": [2.042], "H₂O": [2.289]}, "ωB97M-V_chemical_potential_less_that_with_no_outer_waters_kJ_per_mol": -28.2}], "the_first_cluster's_B3LYP-D4_atoms_Å": "Ta 0.000 0.000 0.000; N 0.871 -0.267 -2.113; C 2.277 0.132 -2.251; C 2.934 0.013 -0.896; O 2.113 -0.038 0.098; O 4.164 0.000 -0.753; H 0.783 -1.269 -2.330; H 0.283 0.231 -2.783; H 2.337 1.189 -2.550; H 2.815 -0.469 -2.997; N 0.659 0.219 2.180; C -0.435 0.353 3.150; C -1.686 -0.261 2.558; O -2.651 -0.606 3.245; O -1.661 -0.378 1.268; H 1.292 1.036 2.230; H 1.228 -0.606 2.407; H -0.200 -0.111 4.118; H -0.649 1.419 3.326; O -0.162 1.754 -0.161; O -1.499 -0.658 -1.221; O 0.465 -2.207 0.388; H -2.317 -0.744 -0.707; H 1.144 -2.406 1.089; H -0.319 -2.823 0.512; O -3.758 -2.833 1.937; H -3.470 -2.002 2.379; H -4.497 -2.568 1.368; O -1.619 -3.832 0.466; H -2.394 -3.458 0.951; H -1.827 -3.733 -0.488; O 2.286 -2.367 2.328; H 2.404 -3.157 2.876; H 3.196 -2.062 2.078; O 0.790 3.521 -2.028; H 0.491 3.100 -2.868; H 0.453 2.921 -1.322; O 4.372 2.620 0.558; H 4.046 3.054 -0.271; H 4.502 1.691 0.296; O 4.718 -1.337 1.640; H 5.410 -1.983 1.438; H 4.584 -0.835 0.803; O 3.470 3.787 -1.759; H 3.887 3.346 -2.515; H 2.492 3.656 -1.892; O -1.658 -3.163 -2.263; H -2.326 -3.212 -2.962; H -1.608 -2.209 -1.994; O 2.280 2.634 2.331; H 3.046 2.627 1.703; H 2.677 2.767 3.204; O 1.132 -3.335 -2.178; H 1.113 -3.070 -1.237; H 0.179 -3.426 -2.388; O -2.239 0.778 -3.422; H -1.988 0.248 -2.623; H -2.536 0.124 -4.072; O -0.168 2.323 -4.339; H -0.913 1.740 -4.046; H 0.470 1.725 -4.757"}], "run_times": ["a search by a learned potential (OrbMol-v2, with a cheap continuum), with single points by B3LYP-D4 in C-PCM water in PySCF, 5 runs (3 to 24 atoms): 18 to 615 s each on 8 vCPUs (AMD EPYC, Intel Xeon).", "relaxation of the likeliest forms by B3LYP-D4 in C-PCM water, in PySCF, 4 runs (21 atoms): 220 to 906 s each on 8 vCPUs (AMD EPYC).", "a search by a learned potential (OrbMol-v2, with a cheap continuum), with single points and forces by B3LYP-D4 in C-PCM water in PySCF, 2 runs (24 atoms): 806 to 1,012 s each on 8 vCPUs (AMD EPYC, Intel Xeon).", "relaxation of the likeliest forms by B3LYP-D4 in C-PCM water, in PySCF, 3 runs (3 to 10 atoms): 17 to 198 s each on 4 vCPUs (AMD EPYC).", "vibrations by B3LYP-D4 in C-PCM water, in PySCF, 2 runs (3 to 10 atoms): 5 to 87 s each on 4 vCPUs (AMD EPYC).", "def2-TZVPD single points in PySCF, in four functionals in SMD water, and in ωB97M-V also in C-PCM and a vacuum, 15 runs (3 to 22 atoms): 11 to 1,417 s each on 4 vCPUs (AMD EPYC, Intel Xeon).", "vibrations by B3LYP-D4 in C-PCM water, in PySCF, 6 runs (18 to 25 atoms): 295 to 1,112 s each on 16 vCPUs (AMD EPYC, Intel Xeon).", "a search for forms with more bound waters by a learned potential (OrbMol-v2, with a cheap continuum), with single points by B3LYP-D4 in C-PCM water in PySCF (21 atoms): 64 s on 8 vCPUs (AMD EPYC).", "a search of outer waters by a learned potential (OrbMol-v2, with a cheap continuum), 8 runs (46 to 61 atoms): 730 to 1,558 s each on 32 vCPUs (AMD EPYC).", "relaxation with outer waters by B3LYP-D4 in C-PCM water, in PySCF, 9 runs (46 to 57 atoms): 357 to 1,339 s each on 16 vCPUs (AMD EPYC, Intel Xeon).", "a search of outer waters by a learned potential (OrbMol-v2, with a cheap continuum), with a closed-shell stand-in for the centre, 5 runs (54 to 61 atoms): 946 to 1,767 s each on 32 vCPUs (AMD EPYC, Intel Xeon).", "def2-TZVPD single points in PySCF, in three functionals in SMD water, 5 runs (54 to 61 atoms): 838 to 1,748 s each on 32 vCPUs (AMD EPYC, Intel Xeon).", "vibrations with outer waters by B3LYP-D4 in C-PCM water, in PySCF, 8 runs (46 to 61 atoms): 1,447 to 4,129 s each on 32 vCPUs (AMD EPYC, Intel Xeon).", "def2-TZVPD single points in PySCF, in three functionals in SMD water, 3 runs (46 atoms): 569 to 579 s each on 16 vCPUs (AMD EPYC).", "a search by a learned potential (OrbMol-v2, with a cheap continuum), with single points and forces by B3LYP-D4 in C-PCM water in PySCF (31 atoms): 1,325 s on 16 vCPUs (AMD EPYC).", "relaxation of the likeliest forms by B3LYP-D4 in C-PCM water, in PySCF (28 atoms): 635 s on 16 vCPUs (AMD EPYC).", "def2-TZVPD single points in PySCF, in four functionals in SMD water, and in ωB97M-V also in C-PCM and a vacuum, 3 runs (25 to 28 atoms): 714 to 1,049 s each on 8 vCPUs (AMD EPYC).", "relaxation with outer waters by B3LYP-D4 in C-PCM water, in PySCF, 4 runs (61 atoms): 949 to 1,466 s each on 32 vCPUs (AMD EPYC, Intel Xeon)."]}